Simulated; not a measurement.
{"formula": "La2O2Te", "space_group": "I4/mmm", "property": "surface energy and band edges", "of": {"face": "(1 0 1)", "termination": "La, with O at 0.36 Å beneath it as cut"}, "method": {"name": "r²SCAN on a slab, with HSE06 for the band edges that are marked so", "program": "dft", "known_error": "In our tests on ten faces, ionisation energies were on average 0.4 eV off in HSE06 and 0.8 in r²SCAN, and up to 1.1 and 1.7 too low (MgO), and seven faces' affinities 0.3 and 0.4 eV off on average, and up to 0.9 and 1.2; the surface energy is untested."}, "notes": ["The band edges are the crystal's own, and leave out the face's states in the gap.", "The cut breaks 14.0 La–Te (3.59 Å) and 7.0 La–O (2.39 Å) bonds per nm², for the two new faces together.", "The slab is bare and stoichiometric. A learned potential (PET-OMat) chose its cut and starting positions, from which r²SCAN relaxed it, with its middle held. A reconstruction may have been missed.", "The remaining notes are on the crystal's structure and ground state.", "The gap in r²SCAN is typically 20 to 30% too narrow, by our tests.", "With spin–orbit coupling a gap in r²SCAN is usually too narrow, so it needn't be nearer the real one than the gap without."], "caution": "Some of these results are doubtful; see the notes after them.", "structure": {"cell": {"a": 4.131, "c": 13.159}, "sites": [["La", "4e", 0, 0, 0.3409], ["O", "4d", 0, 0.5, 0.25], ["Te", "2a", 0, 0, 0]], "relaxed_in": "r²SCAN", "starting_structure": "a measured one from the Crystallography Open Database", "slab": {"atoms": 30, "thickness_A": 23.6, "surface_cell": {"a": 4.13, "b": 7.2, "gamma": 106.7}}}, "values": {"surface_energy_J_per_m2": 0.88, "ionisation_energy_eV": 2.87, "electron_affinity_eV": 0.4, "ionisation_energy_hse06_eV": 3.04, "electron_affinity_hse06_eV": 0.27, "gap_at_face_eV": 2.02, "filled_surface_states_above_valence_top_eV": 0.14, "empty_surface_states_below_conduction_bottom_eV": 0.3, "tensile_surface_stress_averaged_over_directions_N_per_m": 0.4, "outer_atoms_move_out_from_slab_middle_A": {"La": -0.23}}, "ground_state": {"method": "r²SCAN", "program": "dft", "energy_above_hull_meV_per_atom": 0, "magnetic_order": "none"}, "notes_on_the_results": {"notes": ["The lowest of the face's empty states lies only 0.71 eV under the vacuum level, and so may reach well outside the face.", "The values leave out spin–orbit coupling, which takes the crystal's gap from 2.46 to 2.27 eV, and can move both band edges.", "Another cut of this face gives 0.86 J/m²."]}, "run_times": {"this_property": ["The learned potential PET-OMat, first guess at the structure, which DFT may not use (5 atoms): 6 s on 4 vCPUs (AMD EPYC).", "The learned potential PET-OMat, screening and relaxations of candidate slabs, 3 runs (at most 128 atoms): from 36 s (1 face) to 1.7 min (12 faces) on 16 vCPUs (AMD EPYC), summing to 3.1 min.", "r²SCAN relaxation in a fixed cell (20 atoms, 9 k-points, cell with vacuum, 4 steps): 23 s on 4 vCPUs (AMD EPYC).", "r²SCAN relaxation in a fixed cell, 7 runs (cell with vacuum): from 12 s (30 atoms, 9 k-points, 5 steps) to 43 s (60 atoms, 6 k-points, 6 steps) on 16 vCPUs, summing to 2.7 min.", "r²SCAN single point, 11 runs: from 7 s (5 atoms, 120 k-points) to 54 s (30 atoms, 16 k-points, cell with vacuum) on 4 vCPUs (AMD EPYC), summing to 3.9 min.", "r²SCAN single point, 5 runs (cell with vacuum): from 14 s (40 atoms, 4 k-points) to 22 s (60 atoms, 9 k-points) on 16 vCPUs (AMD EPYC), summing to 92 s.", "r²SCAN single point with band energies, 4 runs (cell with vacuum): from 38 s (30 atoms, 16 k-points, bands at 28 k-points) to 69 s (60 atoms, 9 k-points, bands at 20 k-points) on 16 vCPUs (AMD EPYC), summing to 3.2 min.", "r²SCAN single point with band energies, 2 runs (5 atoms, bands at 1 k-point): 5 s (75 k-points) and 6 s (147 k-points) on 4 vCPUs (AMD EPYC).", "HSE06 single point with band energies (5 atoms, 147 k-points, bands at 4 k-points): 12 s on 16 vCPUs (AMD EPYC).", "HSE06 single point, 4 runs (cell with vacuum): from 3.4 min (20 atoms, 9 k-points) to 50 min (40 atoms, 4 k-points) on 16 vCPUs (AMD EPYC), summing to 66 min.", "Together these used 21 vCPU-hours.", "These runs were for 4 cuts of its faces together."]}}